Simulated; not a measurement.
{"formula": "Ti6O2N", "space_group": "P-31m", "property": "surface energy and work function", "of": {"face": "(1 0 -1 1)", "terminations": ["Ti, with Ti at 0.49 Å beneath it as cut", "Ti, with O at 0.25 Å, Ti at 0.51 Å and N at 0.79 Å beneath it as cut"]}, "method": {"name": "r²SCAN on a slab", "program": "dft", "known_error": "In our r²SCAN tests, work functions were 0.2 eV too low on average and up to 0.7 (37 faces of 16 crystals), and five elements' mean surface energies within 21% of measurement; compounds' are untested."}, "notes": ["The surface stress is rough: in our test on one face of a metal, it went from 0.8 to 1.9 N/m with the mesh and the thickness.", "The cut breaks 50.7 Ti–Ti (2.88 to 3.00 Å), 11.9 Ti–O (2.11 Å) and 3.0 Ti–N (2.06 Å) bonds per nm², for the two new faces together.", "The slab's two sides differ, so its energy and stress are their means, and any pair of numbers is in the order of the terminations.", "The slab is bare and stoichiometric. A learned potential (PET-OMat) chose its cut and starting positions, from which r²SCAN relaxed it, with its middle held. A reconstruction may have been missed, and no other thickness was tried."], "caution": "The crystal's structure or ground state is in some doubt; see the notes after the results.", "values": {"mean_surface_energy_J_per_m2": 2.17, "work_function_eV": [3.37, 2.8], "mean_tensile_surface_stress_averaged_over_directions_N_per_m": 1.2, "outer_atoms_move_out_from_slab_middle_A": [{"Ti": -0.15}, {"Ti": -0.26}]}, "structure": {"cell": {"a": 5.139, "c": 4.765}, "sites": [["Ti", "6k", 0.3312, 0, 0.2562], ["O", "2c", "1/3", "2/3", 0], ["N", "1b", 0, 0, 0.5]], "relaxed_in": "r²SCAN", "starting_structure": "a calculated one, made by putting other elements into a structure from the Materials Project or the Crystallography Open Database and relaxing it with the learned potential PET-OMat", "slab": {"atoms": 36, "thickness_A": 13.0, "surface_cell": {"a": 5.14, "b": 7.01, "gamma": 68.5}}}, "ground_state": {"method": "r²SCAN", "program": "dft", "energy_above_hull_meV_per_atom": 23, "magnetic_order": "none"}, "notes_on_the_results": {"notes": ["The remaining notes are on the crystal's structure and ground state.", "Another structure of this formula, one from Alexandria in space group Pnnm, lies 12 meV per atom below the crystal."]}, "run_times": {"this_property": ["The learned potential PET-OMat, first guess at the structure, which DFT may not use (9 atoms): 14 s on 4 vCPUs (AMD EPYC).", "The learned potential PET-OMat, screening and relaxations of candidate slabs, 4 runs (at most 112 atoms): from 69 s (1 face) to 4.9 min (12 faces) on 16 vCPUs (AMD EPYC), summing to 8.9 min.", "r²SCAN relaxation in a fixed cell, 4 runs (cell with vacuum, 6 steps): from 25 s (27 atoms, 64 k-points) to 99 s (36 atoms, 48 k-points) on 16 vCPUs (AMD EPYC), summing to 3.1 min.", "r²SCAN single point, 7 runs: from 8 s (9 atoms, 1,694 k-points) to 85 s (36 atoms, 88 k-points, cell with vacuum) on 16 vCPUs (AMD EPYC), summing to 3.9 min.", "Together these used 4.2 vCPU-hours.", "These runs were for 4 cuts of its faces together."]}}